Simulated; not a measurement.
{"formula": "ZnV2S4", "space_group": "Ima2", "property": "Bader charges", "method": {"name": "r²SCAN, with Bader's analysis of the density", "program": "our DFT code", "known_error": "In our tests on over 100 crystals, our DFT code's and VASP's mean charges of an element differed by 0.01 e in the median, and by about 0.3 e at most, in perchlorates, where our DFT code's match a calculation with all the electrons."}, "notes": ["A Bader charge is not an oxidation state: in a salt it's usually smaller, and in an alloy it also counts how the atoms share the space.", "Our own script averages the atoms' charges, and gives any maximum of the density on a bond between two like atoms of a non-metal or metalloid to those atoms.", "The remaining notes are on the crystal's structure and ground state.", "r²SCAN can choose the wrong magnetic order, or give one to a crystal that really has none."], "caution": "The crystal's structure or ground state is in some doubt; see the notes after the results.", "structure": {"cell": {"a": 7.16, "b": 9.755, "c": 7.188}, "sites": [["Zn", "4b", 0.25, 0.1254, 0], ["V", "4a", 0, 0, 0.4874], ["V", "4b", 0.25, 0.7281, 0.204], ["S", "4b", 0.25, 0.0124, 0.7106], ["S", "4b", 0.25, 0.5171, 0.7517], ["S", "8c", 0.0207, 0.747, 0.9612]], "relaxed_in": "r²SCAN", "starting_structure": "a calculated one from the Alexandria database"}, "values": {"mean_charges_e": {"Zn": 0.98, "V": 1.53, "S": -1.01}, "mean_basin_volumes_Å3": {"Zn": 13.2, "V": 9.7, "S": 23.2}}, "ground_state": {"method": "r²SCAN", "program": "our DFT code", "energy_above_hull_meV_per_atom": 19, "magnetic_order": "ferromagnetic"}, "notes_on_the_results": {"notes": ["The remaining notes are on the crystal's structure and ground state.", "Without a U, the gap in r²SCAN of a compound with moments on an open d shell can be several times too narrow."]}, "run_times": {"this_property": ["Our DFT code, r²SCAN single point with Bader charges (14 atoms, 192 k-points, spin-polarised): 44 s on 16 vCPUs (AMD EPYC)."]}}